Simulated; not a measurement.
{"formula": "PrCu3Fe4O12", "space_group": "Im-3", "property": "phonon spectrum", "method": {"name": "harmonic phonons by finite displacements in r²SCAN+U", "program": "Our DFT code for the forces and phonopy 4.13 for the interpolation, with our own scripts for the force constants and sums", "known_error": "In our tests of r²SCAN on magnetic insulators, mostly with a U, the highest optical frequency at Γ, without any longitudinal shift, was typically 1% from the measured one and at worst 35% (17 crystals), and the entropy, which lacks the spins' part, up to 22% too low (4)."}, "notes": ["The force constants are from frozen waves at 3 distinct wavevectors, on a superlattice that is at least 12 Å across.", "The LO–TO splitting is from Born charges and ε∞ found by perturbation theory in our DFT code with PBEsol+U, on the crystal as relaxed in PBEsol+U, with a U of 3.5 eV on Fe, so the longitudinal modes and the highest frequency are less sure than the rest.", "The optical frequencies at Γ are without the shift of the longitudinal modes.", "The sums over the modes are given whether or not the crystal survives to each temperature, and leave out anharmonicity, thermal expansion and the spins' part.", "The sums also lack the part of the 4f electrons that are held in the core.", "An instability between the calculated wavevectors could be missed, as could a weak one to a uniform strain.", "The Debye temperature is that of a Debye spectrum with the same mean frequency, and can lie far from the usual one, which rests on the sound waves.", "The dispersion's lines are in the reciprocal axes of the conventional cell, and run from Γ up to the wave that doubles the primitive cell. A point with * is interpolated, which is least sure for the lowest branches, and can make a real mode imaginary. At ζ = 0 the longitudinal modes have their shift for that direction.", "Our tests of these vibrations against measurement had no crystal with a partly filled 4f shell in the core.", "The remaining notes are on the crystal's structure and ground state.", "The measured crystal that matches it was made under high pressure, and may be only metastable at normal pressure.", "Pr is calculated as trivalent, with its 4f electrons held in the core, so their moment and levels are left out. Its PAW file is pslibrary's, regenerated with an added f projector that was set by agreement with VASP.", "Pr's filled 4f level can really lie above the anions' bands, and narrow the gap greatly.", "In our tests on oxides, the gap in r²SCAN with a U missed measured ones by 0.5 eV on average, and was about as often too wide as too narrow.", "r²SCAN+U can choose the wrong magnetic order, or give one to a crystal that really has none."], "structure": {"cell": {"a": 7.412}, "sites": [["Pr", "2a", 0, 0, 0], ["Cu", "6b", 0, 0.5, 0.5], ["Fe", "8c", 0.25, 0.25, 0.25], ["O", "24g", 0, 0.1667, 0.312]], "relaxed_in": "r²SCAN+U (U = 2.5 eV on Fe)", "starting_structure": "a measured one from the Crystallography Open Database"}, "values": {"has_imaginary_modes": false, "highest_frequency_cm-1": 631, "optical_frequencies_at_gamma_cm-1": [115, 115, 115, 152, 152, 152, 160, 160, 180, 180, 180, 213, 231, 231, 231, 263, 263, 263, 287, 287, 287, 310, 310, 310, 344, 344, 344, 367, 367, 414, 414, 414, 420, 420, 420, 463, 468, 476, 476, 476, 479, 479, 479, 496, 496, 558, 580, 580, 580, 580, 580, 580, 592, 592, 593, 593, 593], "highest_longitudinal_frequency_at_gamma_cm-1": 598, "frequencies_at_zone_boundary_cm-1": {"N": [91, 105, 122, 133, 134, 138, 149, 152, 171, 186, 186, 187, 207, 210, 227, 230, 231, 233, 243, 247, 247, 267, 269, 274, 283, 301, 309, 347, 351, 354, 363, 387, 395, 405, 415, 424, 441, 448, 448, 457, 462, 467, 467, 468, 506, 513, 513, 531, 536, 539, 555, 573, 583, 585, 597, 601, 608, 613, 621, 631], "H": [136, 136, 136, 150, 150, 150, 167, 167, 167, 180, 180, 180, 195, 195, 195, 211, 211, 211, 248, 248, 248, 289, 289, 292, 292, 292, 310, 331, 331, 331, 407, 407, 411, 411, 411, 439, 439, 439, 440, 440, 465, 465, 465, 472, 488, 488, 488, 542, 542, 542, 571, 589, 589, 589, 590, 590, 592, 627, 627, 627]}, "dispersion_cm-1": {"(ζ, 0, 0)": {"ζ = 0": [0, 0, 0, 115, 115, 118, 152, 152, 154, 160, 160, 180, 180, 181, 213, 231, 231, 238, 263, 263, 263, 287, 287, 310, 311, 311, 317, 344, 344, 344, 367, 367, 414, 414, 419, 420, 420, 420, 463, 468, 476, 476, 476, 479, 479, 496, 496, 557, 558, 580, 580, 580, 580, 580, 583, 591, 591, 593, 593, 598], "ζ = 1/2*": [87, 88, 121, 127, 131, 155, 158, 159, 160, 174, 175, 184, 184, 192, 208, 221, 232, 242, 245, 259, 263, 265, 269, 295, 298, 299, 312, 339, 343, 347, 385, 388, 402, 404, 415, 428, 436, 439, 444, 458, 461, 471, 473, 478, 487, 499, 526, 527, 527, 549, 570, 583, 586, 587, 588, 592, 599, 615, 616, 626], "ζ = 1": [136, 136, 136, 150, 150, 150, 167, 167, 167, 180, 180, 180, 195, 195, 195, 211, 211, 211, 248, 248, 248, 289, 289, 292, 292, 292, 310, 331, 331, 331, 407, 407, 411, 411, 411, 439, 439, 439, 440, 440, 465, 465, 465, 472, 488, 488, 488, 542, 542, 542, 571, 589, 589, 589, 590, 590, 592, 627, 627, 627]}, "(ζ, ζ, 0)": {"ζ = 0": [0, 0, 0, 115, 115, 118, 152, 152, 154, 160, 160, 180, 180, 181, 213, 231, 231, 238, 263, 263, 263, 287, 287, 310, 311, 311, 317, 344, 344, 344, 367, 367, 414, 414, 419, 420, 420, 420, 463, 468, 476, 476, 476, 479, 479, 496, 496, 557, 558, 580, 580, 580, 580, 580, 583, 591, 591, 593, 593, 598], "ζ = 1/4*": [62, 63, 111, 119, 122, 135, 152, 155, 159, 162, 175, 183, 185, 190, 215, 223, 235, 239, 251, 254, 266, 280, 283, 296, 300, 306, 309, 344, 347, 348, 365, 375, 402, 410, 415, 423, 436, 436, 452, 460, 461, 472, 476, 479, 486, 504, 511, 535, 548, 558, 563, 577, 583, 586, 594, 596, 598, 602, 611, 618], "ζ = 1/2": [91, 105, 122, 133, 134, 138, 149, 152, 171, 186, 186, 187, 207, 210, 227, 230, 231, 233, 243, 247, 247, 267, 269, 274, 283, 301, 309, 347, 351, 354, 363, 387, 395, 405, 415, 424, 441, 448, 448, 457, 462, 467, 467, 468, 506, 513, 513, 531, 536, 539, 555, 573, 583, 585, 597, 601, 608, 613, 621, 631]}, "(ζ, ζ, ζ)": {"ζ = 0": [0, 0, 0, 115, 115, 118, 152, 152, 154, 160, 160, 180, 180, 181, 213, 231, 231, 238, 263, 263, 263, 287, 287, 310, 311, 311, 317, 344, 344, 344, 367, 367, 414, 414, 419, 420, 420, 420, 463, 468, 476, 476, 476, 479, 479, 496, 496, 557, 558, 580, 580, 580, 580, 580, 583, 591, 591, 593, 593, 598], "ζ = 1/2*": [114, 114, 114, 145, 145, 145, 147, 147, 169, 169, 169, 215, 226, 226, 226, 239, 239, 239, 248, 248, 248, 254, 254, 265, 288, 288, 288, 349, 349, 349, 384, 384, 384, 394, 394, 439, 446, 446, 449, 449, 449, 479, 479, 479, 509, 509, 509, 520, 546, 546, 546, 581, 581, 589, 589, 589, 622, 624, 624, 624], "ζ = 1": [136, 136, 136, 150, 150, 150, 167, 167, 167, 180, 180, 180, 195, 195, 195, 211, 211, 211, 248, 248, 248, 289, 289, 292, 292, 292, 310, 331, 331, 331, 407, 407, 411, 411, 411, 439, 439, 439, 440, 440, 465, 465, 465, 472, 488, 488, 488, 542, 542, 542, 571, 589, 589, 589, 590, 590, 592, 627, 627, 627]}}, "density_of_states": {"bin_width_cm-1": 40, "percent_of_modes": [0, 1, 3, 9, 9, 8, 9, 7, 5, 4, 7, 12, 5, 6, 10, 6]}, "mean_frequency_cm-1": 362, "mean_frequency_by_element_cm-1": {"Pr": 137, "Cu": 269, "Fe": 247, "O": 442}, "debye_temperature_of_the_mean_frequency_K": 694, "widest_gap_cm-1": 14, "branch_groups": [{"branches": 27, "range_cm-1": [0, 317], "kinetic_energy_percent": {"Fe": 40, "O": 25, "Cu": 24, "Pr": 11}}, {"branches": 33, "range_cm-1": [331, 631], "kinetic_energy_percent": {"O": 89}}], "zero_point_energy_meV_per_atom": 67.3, "vibrational_free_energy_meV_per_atom": {"50 K": 67, "100 K": 66, "200 K": 59, "298 K": 45, "600 K": -35, "1000 K": -197}, "vibrational_entropy_J_per_K_mol_atoms": {"50 K": 0.6, "100 K": 3.3, "200 K": 10.7, "298 K": 17.5, "600 K": 32.5, "1000 K": 44.6}, "isochoric_heat_capacity_J_per_K_mol_atoms": {"50 K": 1.8, "100 K": 6.7, "200 K": 14.8, "298 K": 19.1, "600 K": 23.2, "1000 K": 24.3}, "isochoric_specific_heat_at_298_K_J_per_g_K": 0.51, "mean_on_site_force_constant_N_per_m": {"Pr": 184, "Cu": 355, "Fe": 228, "O": 201}, "rms_displacement_along_one_axis_at_298_K_Å": {"Pr": 0.063, "Cu": 0.059, "Fe": 0.061, "O": 0.07}, "rms_displacement_along_one_axis_at_0_K_Å": {"Pr": 0.031, "Cu": 0.036, "Fe": 0.038, "O": 0.053}}, "ground_state": {"method": "r²SCAN+U", "program": "our DFT code", "energy_above_hull_meV_per_atom": 0, "magnetic_order_without_4f_moments": "antiferromagnetic"}, "notes_on_the_results": {"notes": ["The zone's boundary is listed only where a wave doubles the cell. The softest mode there has 70% of its kinetic energy on Pr and 17% on Fe, and moves the atoms mostly across the wavevector. Pr moves furthest.", "The forces are those of its calculated antiferromagnetic order at 0 K."]}, "run_times": {"this_property": ["Our DFT code, r²SCAN+U single point, 30 runs (spin-polarised): from 33 s (40 atoms, 108 k-points) to 7.8 min (80 atoms, 54 k-points) on 16 vCPUs, summing to 1.9 h.", "Our DFT code, PBEsol+U single point (40 atoms, 3×3×3 k-mesh, spin-polarised): 20 s on 4 vCPUs (AMD EPYC).", "Our DFT code, PBEsol+U single point, 2 runs (40 atoms, spin-polarised): 24 s (5×5×5 k-mesh) and 37 s (128 k-points) on 16 vCPUs (AMD EPYC).", "Our DFT code, PBEsol+U relaxation (40 atoms, 54 k-points, spin-polarised, 5 steps): 49 s on 16 vCPUs (AMD EPYC).", "Our DFT code, PBEsol+U single point with band energies, 2 runs (40 atoms, 5×5×5 k-mesh, spin-polarised): 25 s (bands at 12 k-points) and 31 s (bands at 32 k-points) on 16 vCPUs (AMD EPYC).", "Our DFT code, PBEsol+U DFPT permittivity and Born charges with their ground state (40 atoms, 5×5×5 k-mesh, 8×8×8 k-mesh for the field's response in a reduced basis, spin-polarised): 6.3 min on 32 vCPUs (AMD EPYC).", "phonopy, phonon spectrum and thermal properties from given force constants (20 atoms): 3 s on 4 vCPUs (AMD EPYC).", "phonopy, phonon density of states from given force constants (20 atoms): 2 s on 4 vCPUs (AMD EPYC).", "phonopy, phonon dispersion from given force constants (20 atoms): 2 s on 4 vCPUs (AMD EPYC).", "Together these used 34 vCPU-hours."]}}